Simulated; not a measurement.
{"formula": "Zr6SnSb", "space_group": "Amm2", "property": "Bader charges", "method": {"name": "r²SCAN, with Bader's analysis of the density", "program": "our DFT code", "known_error": "In our tests on over 100 crystals, our DFT code's and VASP's mean charges of an element differed by 0.01 e in the median, and by about 0.3 e at most, in perchlorates, where our DFT code's match a calculation with all the electrons."}, "notes": ["A Bader charge is not an oxidation state: in a salt it's usually smaller, and in an alloy it also counts how the atoms share the space.", "Our own script averages the atoms' charges, and gives any maximum of the density on a bond between two like atoms of a non-metal or metalloid to those atoms.", "Electrons between the atoms, as in an electride, count as an atom's unless the density has a maximum there.", "The values leave out spin–orbit coupling."], "values": {"mean_charges_e": {"Zr": 0.55, "Sn": -1.62, "Sb": -1.67}, "mean_basin_volumes_Å3": {"Zr": 19.5, "Sn": 30.0, "Sb": 30.7}}, "structure": {"cell": {"a": 5.156, "b": 6.719, "c": 10.27}, "sites": [["Zr", "2a", 0, 0, 0], ["Zr", "2b", 0.5, 0, 0.2601], ["Zr", "4d", 0, 0.227, 0.7288], ["Zr", "4e", 0.5, 0.2282, 0.5316], ["Sn", "2a", 0, 0, 0.4617], ["Sb", "2b", 0.5, 0, 0.7981]], "relaxed_in": "r²SCAN", "starting_structure": "a calculated one from the Alexandria database"}, "ground_state": {"method": "r²SCAN", "program": "our DFT code", "energy_above_hull_meV_per_atom": 55, "magnetic_order": "none"}, "run_times": {"this_property": ["Our DFT code, r²SCAN single point with Bader charges (8 atoms, 512 k-points): 52 s on 4 vCPUs (AMD EPYC)."]}}